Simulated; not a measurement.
{"title": "He dissolved in Cu, between its sites and at its vacancies", "series": ["He in elemental metals, at vacancies", "He in elemental metals, between the sites", "Light impurities in Cu, at vacancies", "Light impurities in Cu, between the sites"], "method": "Plane-wave PAW DFT in VASP 6.6.1, in a neutral periodic cell of the ideal crystal, of fixed size, with no spin–orbit coupling. The supercells have no spin, though PBEsol tested the guest's main structures for a moment. The learned potentials PET-MAD-S 1.6 and PET-OMAD-S 1.0 proposed structures and shaped the optimiser's steps, and give none of the values. r²SCAN relaxed them with quicker settings: a coarse 2×2×2 k-mesh, a smearing of 0.2 eV, a cutoff of 400 eV, and softer PAW datasets, some with fewer semicore shells. Those also gave the guest's force constants, by central differences with the host held still. Its final energies are single points at 500 eV, with the recommended or harder datasets, on a 6×6×6 mesh in the coarse mesh's density (Harris's energy), extrapolated from a smearing of 0.1 eV to none. For those each structure was given any symmetry that it had within 0.1 Å, and stretched to those datasets' lattice, which was relaxed at 800 eV. r²SCAN+rVV10, PBEsol and RPBE gave single points at those structures on the coarse mesh, stretched to each one's own lattice (for r²SCAN+rVV10 only to first order, by the pressure), and take r²SCAN's correction for the mesh and its force constants. Each relaxed its own gases and elements.", "search": "Each potential relaxed the guest from starts all over the crystal and within 2.8 Å of each vacancy, and shook the lowest forms. r²SCAN screened the unlike low ones by single points, and relaxed the likeliest. A lower form can be missed, and the guest meets no other defect or guest. Twenty random cases were searched again, harder and from another seed but with the same potentials. They gave no lower interstitial, and one trap that was 0.04 eV lower. ", "definitions": "A solution energy is that of putting one guest atom in the crystal, in the lowest form found, and is positive where that costs energy. It's static unless it has the zero-point energies, of the guest and the gas alone. At a vacancy the guest may take the empty site or lie beside it, and the removed atom joins the host. A binding energy is that gained when an interstitial guest meets a vacancy that is already there. A solubility is the guests per host atom in equilibrium with 1 bar of each named gas, for an ideal gas and guests that don't meet. Above about −2 it only says how far the guest's activity must fall for the solution to be dilute, and any compound that the guest forms with the host would cap it. Values at a temperature count the guest's own harmonic vibrations and its equivalent places, but not the host's vibrations, expansion, melting or changes of phase, which can be worth a decade or two. A relaxation volume is the defect's swelling of the crystal at a fixed shape: the rise in the cell's pressure times its volume, over the bulk modulus for an even scaling of the perfect crystal. A free crystal's can differ much where the crystal is anisotropic or its atoms shift under pressure, and a small one even in sign. The strain energy is roughly what the even swelling would release, and hasn't been taken off.", "known_errors": "The main method was set against measurements of helium in metals, few of which are the metals of chips: 3 vacancies' binding or dissociation energies were off by 18% on average (0.52 eV, at worst 0.86, and 3 too high), and their changes between hosts by 21%, with the right sign in 3 of the 3 large ones. That had too few cases for a verdict. Any other quantity here is unchecked. In tests, a still finer mesh moved solution and binding energies by up to 0.07 eV (6%) in eight cases, harder datasets at 600 eV by up to 0.04 eV (1%) in six, and a self-consistent density moved five solution energies by up to 0.03 eV (1%). Seventeen metals' vacancies were within 3% of a second program's. The fine mesh's own correction can be 0.6 eV (20 to 60%), so the other methods, which borrow it, aren't wholly independent. The cell's size wasn't tested. Relaxation volumes come from the coarse mesh, and were up to 12% off for five interstitials, and probably about 20% for copper's vacancy, though one doubtful test gave 50%.", "host": {"name": "Cu", "structure": "face-centred cubic", "space_group": "Fm-3m (225)", "r²SCAN lattice constants, Å": [3.574, 3.574, 3.574], "r²SCAN bulk modulus, under a uniform stretch with no relaxation, GPa": 162, "supercell": "108 sites, about 11 Å or more from their images"}, "forms": {"as an interstitial": {"solution energy, eV": {"from He gas": {"static": {"r²SCAN": 4.16, "r²SCAN+rVV10": 4.26, "PBEsol": 4.17, "RPBE": 4.02}, "with zero-point energies": {"r²SCAN": 4.24, "r²SCAN+rVV10": 4.35, "PBEsol": 4.26, "RPBE": 4.11}}}, "agreement": "r²SCAN, r²SCAN+rVV10, PBEsol and RPBE put the static solution energy from He gas from 4.02 to 4.26 eV, a spread of 6% of r²SCAN's value.", "log₁₀ of the solubility in this form": {"under He": {"100 °C": {"r²SCAN": -62.5, "r²SCAN+rVV10": -63.8, "PBEsol": -62.6, "RPBE": -60.5}, "400 °C": {"r²SCAN": -37.1, "r²SCAN+rVV10": -37.9, "PBEsol": -37.2, "RPBE": -36.0}, "800 °C": {"r²SCAN": -25.4, "r²SCAN+rVV10": -25.8, "PBEsol": -25.4, "RPBE": -24.7}}}, "r²SCAN's lowest form": {"form": "The guest lies 1.55 Å from the nearest site, which is one of Cu.", "guest's nearest atoms' distances, Å": {"Cu": [1.85, 1.85, 1.85, 1.85]}, "guest's Bader charge, e": -0.11, "guest's Bader volume, Å³": 3.9, "quanta of the guest's vibrations, meV": [58, 58, 58], "relaxation volume, Å³": 11.3, "strain energy of the fixed cell, eV": 0.05, "atoms around the guest (x y z from it, Å)": "Cu -1.07 -1.07 1.07; Cu 1.07 -1.07 -1.07; Cu -1.07 1.07 -1.07; Cu 1.07 1.07 1.07; Cu -0.90 -2.69 -0.90; Cu 0.90 -2.69 0.90; Cu -2.69 -0.90 -0.90; Cu -0.90 -0.90 -2.69; Cu 0.90 -0.90 2.69; Cu 2.69 -0.90 0.90; Cu -2.69 0.90 0.90; Cu -0.90 0.90 2.69; Cu 0.90 0.90 -2.69; Cu 2.69 0.90 -0.90; Cu -0.90 2.69 0.90; Cu 0.90 2.69 -0.90"}, "other low forms": [{"static energy over that form, eV": {"r²SCAN": 0.05, "r²SCAN+rVV10": 0.04, "PBEsol": 0.02, "RPBE": 0.01}, "in r²SCAN": {"form": "The guest lies 1.79 Å from the nearest site, which is one of Cu.", "guest's nearest atoms' distances, Å": {"Cu": [2.0, 2.0, 2.0, 2.0, 2.0, 2.0]}, "guest's Bader charge, e": -0.12, "guest's Bader volume, Å³": 3.8, "quanta of the guest's vibrations, meV": [48, 48, 48], "relaxation volume, Å³": 10.3, "strain energy of the fixed cell, eV": 0.04, "atoms around the guest (x y z from it, Å)": "Cu 0.00 -2.00 0.00; Cu -2.00 0.00 0.00; Cu 0.00 0.00 -2.00; Cu 0.00 0.00 2.00; Cu 2.00 0.00 0.00; Cu 0.00 2.00 0.00; Cu -1.79 -1.79 -1.79; Cu -1.79 -1.79 1.79; Cu 1.79 -1.79 -1.79; Cu 1.79 -1.79 1.79; Cu -1.79 1.79 -1.79; Cu -1.79 1.79 1.79; Cu 1.79 1.79 -1.79; Cu 1.79 1.79 1.79"}}]}, "at a vacancy": {"lone vacancy's formation energy, eV": {"r²SCAN": 1.16, "r²SCAN+rVV10": 1.26, "PBEsol": 1.25, "RPBE": 0.95}, "solution energy, with the making of the vacancy, eV": {"from He gas": {"static": {"r²SCAN": 2.73, "r²SCAN+rVV10": 2.83, "PBEsol": 2.79, "RPBE": 2.53}, "with zero-point energies": {"r²SCAN": 2.8, "r²SCAN+rVV10": 2.9, "PBEsol": 2.86, "RPBE": 2.6}}}, "binding energy, eV": {"static": {"r²SCAN": 2.59, "r²SCAN+rVV10": 2.69, "PBEsol": 2.63, "RPBE": 2.45}, "with zero-point energies": {"r²SCAN": 2.6, "r²SCAN+rVV10": 2.7, "PBEsol": 2.65, "RPBE": 2.46}}, "agreement": "r²SCAN, r²SCAN+rVV10, PBEsol and RPBE put the static binding energy from 2.45 to 2.69 eV, a spread of 9% of r²SCAN's value.", "log₁₀ of the vacancies per host atom that would trap half of the guests": {"100 °C": {"r²SCAN": -34.9, "r²SCAN+rVV10": -36.2, "PBEsol": -35.4, "RPBE": -32.8}, "400 °C": {"r²SCAN": -19.2, "r²SCAN+rVV10": -19.9, "PBEsol": -19.5, "RPBE": -18.1}, "800 °C": {"r²SCAN": -11.9, "r²SCAN+rVV10": -12.4, "PBEsol": -12.1, "RPBE": -11.2}}, "log₁₀ of the solubility in this form, with vacancies in equilibrium": {"under He": {"100 °C": {"r²SCAN": -43.2, "r²SCAN+rVV10": -44.6, "PBEsol": -44.0, "RPBE": -40.5}, "400 °C": {"r²SCAN": -26.6, "r²SCAN+rVV10": -27.3, "PBEsol": -27.0, "RPBE": -25.1}, "800 °C": {"r²SCAN": -18.8, "r²SCAN+rVV10": -19.3, "PBEsol": -19.1, "RPBE": -17.9}}}, "in r²SCAN": {"form": "The guest is on a site of Cu, 0.0 Å from its centre.", "guest's nearest atoms' distances, Å": {"Cu": [2.56, 2.56, 2.56, 2.56, 2.56, 2.56, 2.56, 2.56, 2.56, 2.56, 2.56, 2.56]}, "guest's Bader charge, e": -0.09, "guest's Bader volume, Å³": 5.4, "quanta of the guest's vibrations, meV": [47, 47, 47], "relaxation volume, Å³": 1.2, "strain energy of the fixed cell, eV": 0.0, "atoms around the guest (x y z from it, Å)": "Cu 1.81 0.00 1.81; Cu 1.81 0.00 -1.81; Cu -1.81 0.00 1.81; Cu -1.81 0.00 -1.81; Cu 0.00 1.81 1.81; Cu 0.00 1.81 -1.81; Cu 1.81 1.81 0.00; Cu -1.81 1.81 0.00; Cu 0.00 -1.81 1.81; Cu 0.00 -1.81 -1.81; Cu 1.81 -1.81 0.00; Cu -1.81 -1.81 0.00"}}}, "run_times": ["a perfect crystal, relaxed in r²SCAN in VASP, 3 runs (1 atoms): 43 to 139 s each on 32 vCPUs (AMD EPYC).", "a perfect crystal, relaxed in PBEsol in VASP, 2 runs (1 atoms): 47 to 59 s each on 32 vCPUs (AMD EPYC).", "a perfect crystal, relaxed in RPBE in VASP, 2 runs (1 atoms): 54 to 70 s each on 32 vCPUs (AMD EPYC, Intel Xeon).", "a perfect crystal, relaxed in r²SCAN+rVV10 in VASP, 2 runs (1 atoms): 77 to 83 s each on 32 vCPUs (Intel Xeon).", "a reference gas, relaxed in r²SCAN in VASP, with its vibrations (1 atoms): 48 s on 16 vCPUs (AMD EPYC).", "a reference gas, relaxed in PBEsol in VASP, with its vibrations (1 atoms): 33 s on 16 vCPUs (AMD EPYC).", "a reference gas, relaxed in RPBE in VASP, with its vibrations (1 atoms): 43 s on 16 vCPUs (AMD EPYC).", "a reference gas, relaxed in r²SCAN+rVV10 in VASP, with its vibrations (1 atoms): 65 s on 16 vCPUs (AMD EPYC).", "single points in r²SCAN and r²SCAN+rVV10 in VASP, with Bader charges by critic2, and r²SCAN's levels on the fine mesh, 7 runs (107 to 109 atoms): 1,473 to 3,241 s each on 32 vCPUs (AMD EPYC, Intel Xeon).", "a PBEsol single point in VASP, on the coarse mesh, 7 runs (107 to 109 atoms): 503 to 923 s each on 16 vCPUs (AMD EPYC).", "a RPBE single point in VASP, on the coarse mesh, 7 runs (107 to 109 atoms): 580 to 905 s each on 16 vCPUs (AMD EPYC, Intel Xeon).", "a search for forms and paths with the learned potential PET-MAD-S 1.6, which only proposes structures (109 atoms): 295 s on 8 vCPUs (AMD EPYC).", "a search for forms and paths with the learned potential PET-OMAD-S 1.0, which only proposes structures (109 atoms): 304 s on 8 vCPUs (AMD EPYC).", "the choice of the next runs, with any further paths from the learned potential PET-MAD-S 1.6, 6 runs: 2 to 3 s each on 4 vCPUs (AMD EPYC).", "a r²SCAN single point in VASP, to screen a proposed structure, 8 runs (109 atoms): 534 to 795 s each on 16 vCPUs (AMD EPYC, Intel Xeon).", "a r²SCAN relaxation in VASP, with the guest's force constants, 5 runs (108 to 109 atoms): 1,464 to 3,077 s each on 32 vCPUs (AMD EPYC, Intel Xeon).", "a r²SCAN search for a saddle in VASP, with the guest's force constants and a descent to its ends, 3 runs (109 atoms): 2,793 to 5,144 s each on 32 vCPUs (AMD EPYC).", "PBEsol single points in VASP, with and without spin, 3 runs (108 to 109 atoms): 934 to 1,545 s each on 16 vCPUs (AMD EPYC, Intel Xeon).", "a search for single sites' forms with the learned potential PET-MAD-S 1.6, which only proposes structures (107 atoms): 219 s on 4 vCPUs (AMD EPYC).", "a search for single sites' forms with the learned potential PET-OMat-S 1.0, which only proposes structures (107 atoms): 109 s on 4 vCPUs (AMD EPYC).", "a r²SCAN relaxation in VASP (107 atoms): 879 s on 32 vCPUs (AMD EPYC).", "a search for the guest's forms at a vacancy with the learned potential PET-MAD-S 1.6, which only proposes structures (108 atoms): 147 s on 8 vCPUs (AMD EPYC).", "a search for the guest's forms at a vacancy with the learned potential PET-OMAD-S 1.0, which only proposes structures (108 atoms): 82 s on 8 vCPUs (AMD EPYC)."]}